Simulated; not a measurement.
{"formula": "Ca3N2", "space_group": "R-3c", "property": "point defect", "of": {"defect": "interstitial Ca"}, "method": {"name": "r²SCAN supercell at one k-point, searched from several starting structures in PBEsol, relaxed in VASP, given its energies by single points in our DFT code, corrected for its size, and set against HSE06's band edges", "program": "VASP 6.6.1 for the supercells' structures, with our DFT code for their energies, our DFT code for the band edges and the permittivity, and pydefect 0.10.1 for the correction", "known_error": "This sort of defect wasn't checked systematically, but donors' levels deeper than 0.1 eV were 0.4 eV from measured ones on average, and anion vacancies' 0.6 eV; formation energies were 0.5 eV off for Schottky and Frenkel pairs, nearly all in halides, and a like calculation of neutral oxygen vacancies was 0.8 eV off. All those tests but the oxygen vacancies' had VASP's energies for the supercells, and not our DFT code's. The cells weren't relaxed again in our DFT code, which would usually change the energies only slightly."}, "notes": ["Charges from +2 to 0 were calculated, in a supercell of 60 atoms whose images lie 10.9 Å apart. There, at one mean-value k-point, away from Γ, VASP relaxed six defect structures with PBEsol, and then, with r²SCAN, the best at each charge that the defect held. A relaxation stops, often at its first step in the second functional, once it is predicted to gain under 4 meV more in the first or 8 meV in the second, and that gain is counted. One that runs out of steps may have up to 50 meV left. The size correction (after Kumagai and Oba) uses a static permittivity of 13 to 20 by axis.", "Only the nearest neighbours are listed, so longer bonds may be left out.", "The remaining notes are on the crystal's structure and ground state.", "A real form can lie above another if it is made at high pressure or temperature. DFT can also misrank two forms, as r²SCAN puts rutile above anatase, and hcp Co above bcc.", "The gap in r²SCAN is typically 20 to 30% too narrow, by our tests."], "caution": "Some of these results are doubtful; see the notes after them.", "structure": {"cell": {"a": 6.162, "c": 16.507}, "sites": [["Ca", "18e", 0.2991, 0, 0.25], ["N", "12c", 0, 0, 0.1461]], "relaxed_in": "r²SCAN", "starting_structure": "a calculated one from the Materials Project"}, "values": {"host_band_gap_eV": 1.72, "stable_charges": [2, 1, 0], "further_charges_may_be_stable": true, "transition_levels": [{"charges": "+2/+1", "above_valence_band_eV": 1.64, "below_conduction_band_eV": 0.07, "kind": "shallow donor"}, {"charges": "+1/0", "above_valence_band_eV": 1.7, "below_conduction_band_eV": 0.02, "kind": "shallow donor"}], "formation_energy_with_fermi_level_at_valence_band_top_eV": {"+2": -0.39, "+1": 1.26, "0": 2.96}, "formation_energy_with_fermi_level_in_mid_gap_eV": 1.33, "growth_for_these_energies": {"favours_the_defect": "most", "chemical_potentials_from_elements_at_0_K_eV": {"Ca": -0.7}, "in_equilibrium_with": ["solid Ca₂N from the Materials Project"]}, "opposite_growth": {"chemical_potentials_from_elements_at_0_K_eV": {"Ca": -0.87}, "in_equilibrium_with": ["N₂ gas at 1000 K and 1 bar"], "adds_to_formation_energy_eV": 0.17}}, "ground_state": {"method": "r²SCAN", "program": "our DFT code", "energy_above_hull_meV_per_atom": 17, "magnetic_order": "none"}, "notes_on_the_results": {"notes": ["Aligned by the mean electrostatic potential, HSE06's valence-band top lies 0.50 eV below r²SCAN's, and its conduction-band bottom 0.01 eV above r²SCAN's, whose gap is 1.21 eV with the supercell's settings. Unless it is said below, a deep level stays put while those edges move, so its depth changes by that edge's shift.", "The formation energies and levels are from single points in our DFT code with r²SCAN, at the same k-point, on the structures that VASP relaxed: the perfect cell's and the defect's at a charge of +2. The elements' energies are our DFT code's too, as the chemical potentials are. The structures, the spins, the orbitals that decide which states count and the band masses are VASP's. So are r²SCAN's own gap and band edges above.", "The level (+2/+1) is shallow: no deeper state of its electron was found by a search that began in PBEsol, and a hydrogen-like model with a calculated band mass of 0.3 free-electron masses binds it by roughly 0.071 eV. The level (+1/0) is shallow: no deeper state of its electron was found by a search that began in PBEsol, and a hydrogen-like model with a calculated band mass of 0.3 free-electron masses binds it by roughly 0.018 eV.", "At a charge of +2, it has 4 N at 2.41 to 2.54 Å and 3 Ca at 2.71 to 2.92 Å, and one Ca atom has moved 1.4 Å away from it.", "From its element at 0 K, whatever else that would form, it costs 0.71 eV less.", "No run was made at a negative charge, since the search stops where PBEsol shows no level of the defect's own for more electrons, so such a state isn't ruled out.", "N₂ is taken as no richer than at 1000 K and 1 bar, and all else is at 0 K. With the Fermi level less than 0.19 eV above the valence-band top its energy is below zero, so it would form until it had pushed the Fermi level back.", "The remaining notes are on the crystal's structure and ground state.", "The crystal lies 17 meV per atom above another structure of this formula, one from the Materials Project in space group Ia-3."]}, "run_times": {"this_property": ["Our DFT code, r²SCAN single point (10 atoms, 4×4×4 k-mesh): 5 s on 4 vCPUs (Intel Xeon 6975P-C).", "Our DFT code, HSE06 single point with band energies (10 atoms, 108 k-points, bands at 1 k-point): 48 s on 16 vCPUs (Intel Xeon).", "Our DFT code, r²SCAN single point with band energies (10 atoms, 100 k-points, bands at 4 k-points): 6 s on 4 vCPUs (Intel Xeon).", "Our DFT code, r²SCAN DFPT Γ-point phonons, permittivity and Born charges with their ground state (10 atoms, 5×5×5 k-mesh, further k-points of its own for the field's response): 27 s on 16 vCPUs (AMD EPYC).", "pydefect, finite-size charge corrections, 5 runs: 2 s each on 4 vCPUs (Intel Xeon), summing to 10 s.", "Our DFT code, r²SCAN single point, 2 runs (1 k-point): 19 s (60 atoms) and 22 s (61 atoms, charged cell) on 4 vCPUs (Intel Xeon).", "Its runs, timed or not, include those on the perfect crystal, and any on an element, but not those behind its hull of competing phases."]}}